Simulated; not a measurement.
{"material": "amorphous Si₆₆Y₂₃P₁₁ oxide", "nominal_atomic_percent": {"O": 65.99, "P": 3.74, "Si": 22.45, "Y": 7.82}, "how_its_cells_were_made": "The learned potential PET-MAD-S 1.6 cooled 6 melts of about 101 atoms (starting temperature 3900 to 4300 K) at 85 to 95 K/ps, with its pressure corrected to DFT's, to 45% of their starting temperature, and then to 300 K in a few ps. VASP, in r²SCAN+rVV10 without spin, then relaxed each glass's atoms and volume at 0 K. Springs kept the hot anions from pairing. So fast a quench leaves more disorder than a real glass has, and the composition may really crystallise or unmix.", "cells": 6, "density": {"method": "The volume that VASP's r²SCAN+rVV10 gave after the learned potential's quench.", "known_error": "It was 4% from the measured density (root mean square) in 45 oxide glasses and dense films.", "g_per_cm3": 2.91}, "thermal_conductivity": {"method": "Calculated by the harmonic theory of Allen and Feldman, in r²SCAN+rVV10 without spin, by our plane-wave PAW DFT code. That relaxed each cell's atoms again at its volume, to 0.003 eV/Å, and found its force constants by perturbation theory, at 500 eV and Γ. They were interpolated to 4×4×4 wavevectors, with the long-ranged forces of the Born charges. A mode's diffusivity sums its couplings to the others by the heat flux, and we gave that sum's delta function a Gaussian's standard deviation of 1.4 to 1.5 meV, which is four spacings of the lower half of the modes. The modes have Bose–Einstein statistics, and the structure is frozen at every temperature. Anharmonicity, the long free paths of sound waves, any electrons' heat and a film's interfaces are left out.", "known_error": "It usually reads low, and it failed its check on films. For about 55 bulk oxide glasses at room temperature, it gave a median 0.8 of the measured value, and 0.65 to 1.1 for eight in ten. About a quarter of those were measured as diffusivities, which we multiplied by our own heat capacities. For 19 oxide and nitride films the median was 0.8 too, but that range was 0.5 to 1.6, and it predicted the changes between one laboratory's films no better than assuming none. In–Zn and In–Ga–Zn oxides read 0.45 to 0.75, and no oxide of Hf or Zr could be checked. Other temperatures are nearly unchecked, and the cold values can be much lower still, as Si₃N₄'s was at 100 K.", "numerical_tests": "In tests on three to fourteen oxide cells each, other k-points, a higher cutoff or HSE06 moved the value at 300 K by under 2%. Twice the atoms moved Al₂O₃'s by 2%, and SiO₂'s by −1 ± 8%. VASP's force constants, with our own sum, agreed within 3% in two cells.", "cautions": ["Some of these results are doubtful; see the notes after them."], "at_300_k_w_per_m_k": 0.72, "its_standard_error_over_the_cells": 0.01, "by_cell_at_300_k_w_per_m_k": {"1": 0.724, "2": 0.703, "3": 0.786, "4": 0.707, "5": 0.687, "6": 0.712}, "thermal_diffusivity_at_300_k_mm2_per_s": 0.393, "by_temperature_w_per_m_k": {"100 K": 0.394, "150 K": 0.523, "200 K": 0.61, "250 K": 0.672, "300 K": 0.72, "400 K": 0.786, "500 K": 0.828, "600 K": 0.857}, "notes_on_the_results": {"cautions": ["In cell 6, some interpolated modes away from Γ are imaginary, and are left out."]}}, "minimum_thermal_conductivity": {"method": "Cahill and Pohl's formula, for comparison, with the speeds of sound from Voigt's averages of VASP's r²SCAN+rVV10 elastic constants. For those a learned potential proposed how the ions follow a strain.", "known_error": "For about 75 oxides and nitrides, the value at 300 K was a median 1.0 times the measured one, and 0.7 to 1.6 for eight in ten. Such cells' Young's moduli average about a fifth under the measured ones, so the speeds are probably a tenth low.", "longitudinal_and_transverse_speeds_km_per_s": [5.27, 3.1], "at_300_k_w_per_m_k": 0.97, "at_high_temperature_w_per_m_k": 1.1}, "thermodynamics": {"method": "Our harmonic sums over the same r²SCAN+rVV10 modes of our DFT code, at constant volume.", "known_error": "They weren't checked against measurements. They leave out anharmonicity, expansion, the glass transition and the configurational entropy.", "heat_capacity_j_per_g_k": {"100 K": 0.243, "150 K": 0.371, "200 K": 0.474, "250 K": 0.559, "300 K": 0.629, "400 K": 0.734, "500 K": 0.804, "600 K": 0.852}, "vibrational_entropy_at_300_k_j_per_k_and_mole_of_atoms": 15.8, "zero_point_energy_mev_per_atom": 96.3}, "vibrations": {"method": "Our sums over the same harmonic r²SCAN+rVV10 modes and Allen–Feldman diffusivities of our DFT code, with the cells pooled. A participation ratio is 1 where all atoms share a mode's energy equally.", "known_error": "They weren't checked against measurements. In four cells of various glasses, VASP's wavenumbers agreed within about 5 cm⁻¹ (root mean square). So small a cell describes the lowest band poorly, and overstates a localised mode's participation ratio.", "columns": ["per cent of the modes", "their mean diffusivity in mm²/s", "per cent of the conductivity at 300 K", "their mean participation ratio at Γ", "per cent of the infrared intensity at Γ, by the Born charges of every cell"], "by_wavenumber_per_cm": {"0 to 100": [7.1, 0.779, 22.2, 0.35, 0.3], "100 to 200": [14.1, 0.573, 31.4, 0.4, 1.8], "200 to 300": [13.0, 0.382, 17.9, 0.43, 3.9], "300 to 400": [12.2, 0.278, 10.9, 0.41, 5.0], "400 to 500": [11.8, 0.255, 8.4, 0.42, 10.9], "500 to 600": [7.5, 0.19, 3.4, 0.32, 4.7], "600 to 700": [4.2, 0.17, 1.4, 0.28, 2.5], "700 to 800": [5.4, 0.191, 1.6, 0.25, 3.9], "800 to 900": [3.7, 0.094, 0.4, 0.14, 5.0], "900 to 1000": [5.0, 0.091, 0.4, 0.1, 18.0], "1000 to 1100": [8.6, 0.194, 1.1, 0.2, 27.5], "1100 to 1200": [5.2, 0.247, 0.7, 0.16, 11.4], "1200 to 1300": [2.1, 0.206, 0.2, 0.07, 5.0]}}, "dielectric_response": {"method": "Perturbation theory in r²SCAN+rVV10 by our DFT code, on a shifted 2×2×2 mesh, with the ions' part from the harmonic modes at Γ. One soft mode can dominate that part in a cell, so these are medians over every cell.", "known_error": "These weren't themselves checked against measurements. In 356 oxide cells both constants were a median 2% above those of a method in VASP, whose static constant erred by about 25% against measured oxides. That one was 1.6 to 1.8 times too high for five of nine films with much La or Zr, and only 0.4 to 0.6 of the four highest measured constants, those of Nb₂O₅, SrTa₂O₆, LaLuO₃ and a bismuth borate.", "electronic_dielectric_constant": 2.49, "static_dielectric_constant": 6.43, "mean_born_charges_e": {"O": -1.73, "P": 3.55, "Si": 3.26, "Y": 3.56}}, "run_times": ["r²SCAN+rVV10 relaxation, perturbation theory with a field and Allen–Feldman sums in our DFT code, 6 runs (97 to 103 atoms): 421 to 644 s each on 16 vCPUs (AMD EPYC)."]}